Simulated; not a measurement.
{"material": "WSi₂ on In₂AsP(110)", "family": "semiconductors under one contact", "design": {"semiconductor": "In2AsP", "face": "(110)", "contact": "WSi2"}, "name": "WSi₂ on In₂AsP(110)", "semiconductor": "In2AsP", "semiconductor_face": "(110)", "contact": "WSi2", "contact_structure": "MoSi₂ type", "contact_space_group": "I4/mmm", "spin": "none, so any magnetic order is left out", "terminating_element": null, "segregated_element": null, "method": "Periodic cells of alternating semiconductor and contact, each with two interfaces and its own orientation of the contact, which takes the strain. The learned potential PET-MAD chose each cell's endings and arrangement. Our DFT code then relaxed all but the semiconductor's middle in r²SCAN (PAW, 480 eV). A barrier joins r²SCAN's Fermi level to the bulk's HSE06 band edges through the electrostatic potential in that middle, with spin–orbit coupling in the valence edge. It and the interface energy are means of the cell's two interfaces. The interface energy is against the bulk semiconductor and the strained contact, whose strain energy is the learned potential's, at the chemical potentials given, which are in the middle of any range that is left free, and against the pure element for any added atoms. That with no reservoir has each cell at the potentials that favour it least, of those that the two crystals allow with the difference between the two mixed elements held as given. A relaxation has settled once its forces are under 0.12 eV/Å and the next step promises under 0.03 eV, or once they are under 0.35 eV/Å and two steps have gained under 0.03 eV.", "check_against_measurements": {"summary": "The calculated electron barriers were compared with 84 published values, for cleanly laid metals and a few silicides on 16 semiconductors, and their difference between two semiconductors under one contact was 0.42 eV off (root mean square), or 0.38 eV without two partly finished cases. Diamond, SiC, GaN and ZnO were then set aside, as their barriers had been 0.6 to 1.2 eV off in separate checks of changing the contact, and on the other eleven it was 0.30 eV off, against 0.58 eV for predicting none, with barriers that were 0.16 eV too low on average, and nearly 0.4 eV on ZnS, ZnTe and CdTe. The difference between two contacts on one III–V crystal was worse than predicting none, and so was that between two nitrides or other such compounds on Si or Ge. On Ge, counting a later comparison, six of the seven contacts that were calculated under 0.35 eV measure 0.49 to 0.60. The ordered alloys, InAs, GaSb, AlSb, AlP, BP, BAs, BeTe, CdSe, the polar faces of CdS, compound contacts on any of these but Si and Ge, hole barriers, interface energies and the effect of changing the face are unchecked.", "properties": {"electron barrier": {"bar": "missed, with an error in a change of 0.42 eV, against a bar of 0.40 and 1.50 for predicting no change, once two partly finished cases are counted", "least_change_taken_as_resolved": "0.45 eV"}}, "failed": {"a barrier's change between two contacts on one III–V crystal": "an error in a change of 0.22 eV, against a bar of 0.40 and 0.17 for predicting no change", "a barrier's change between two nitrides or other such compounds on Si or Ge": "an error in a change of 0.36 eV, against a bar of 0.40 and 0.26 for predicting no change"}}, "notes": ["arsenic's chemical potential is against its layers as r²SCAN relaxed them, which lie much further apart than in grey arsenic", "every interface is clean and at 0 K; the search lets the outer 3 to 4 Å of each crystal mix, which for a reactive metal can take up most or all of the contact, as that may be only 11 Å thick", "the search is short and can miss the lowest arrangement, and the barriers have no image lowering or band bending", "the k-mesh is shifted to leave out the zone's centre, so states at a band's very edge aren't sampled; a negative barrier means that the Fermi level lies in the band, and its size is rough", "VASP supplied the band edges' small steps from the k-mesh to the true extrema, and the spin–orbit shift", "the two mixed elements' chemical potentials differ as the energies of formation of InAs and InP do, or as nearly as the contact allows", "In₂AsP is an ordered crystal, which stands for the alloy with equal parts"], "caution": "Some of these results are doubtful; see the notes after them.", "electron_barrier_eV": -0.29, "hole_barrier_eV": 1.05, "hse06_band_gap_eV": 0.75, "interface_energy_J_per_m2": 1.96, "interface_energy_with_no_reservoir_J_per_m2": 2.08, "values_are": "means over the cells", "cells_without_a_result": 0, "barrier_standard_error_eV": 0.11, "barrier_standard_error_is": "from these cells' scatter", "chemical_potentials_against_the_elements_eV": {"In": -0.37, "As": -0.39, "P": -0.37, "W": -0.47, "Si": -0.23}, "cells": [{"contact_face": "(001)", "contact_strains_percent": [-0.8, -6.6], "area_angstrom2": 76.5, "formula": "As22In39P19Si62W32", "electron_barrier_eV": -0.06, "hole_barrier_eV": 0.81, "interface_energy_J_per_m2": 2.12, "k_mesh": [4, 2, 1], "largest_force_eV_per_angstrom": 0.111, "relaxation_settled": true, "thickest_mixed_layer_angstrom": 0.0, "contact_atoms": 94, "contact_atoms_over_3.6_angstrom_from_the_semiconductors": 70, "structure_from_the_learned_potential": {"lattice_angstrom": [[0.0, 6.001, 0.0], [-12.744, 0.0, 0.0], [4.773, 1.466, 44.804]], "species": ["Si", "Si", "Si", "Si", "Si", "Si", "Si", "Si", "W", "W", "W", "W", "W", "W", "W", "W", "Si", "P", "Si", "Si", "Si", "Si", "Si", "Si", "As", "As", "As", "In", "In", "In", "In", "In", "In", "P", "P", "P", "As", "As", "As", "In", "In", "In", "In", "In", "In", "P", "P", "P", "As", "As", "As", "In", "In", "In", "In", "P", "In", "P", "In", "P", "As", "As", "As", "In", "In", "In", "In", "P", "In", "P", "In", "P", "As", "As", "As", "In", "In", "In", "In", "P", "In", "P", "In", "P", "In", "In", "In", "As", "As", "As", "P", "P", "P", "In", "In", "In", "In", "In", "In", "As", "As", "As", "As", "Si", "Si", "Si", "Si", "Si", "Si", "Si", "W", "W", "W", "W", "W", "W", "W", "W", "Si", "Si", "Si", "Si", "Si", "Si", "Si", "Si", "Si", "Si", "Si", "Si", "Si", "Si", "Si", "Si", "W", "W", "W", "W", "W", "W", "W", "W", "Si", "Si", "Si", "Si", "Si", "Si", "Si", "Si", "Si", "Si", "Si", "Si", "Si", "Si", "Si", "Si", "W", "W", "W", "W", "W", "W", "W", "W", "Si", "Si", "Si", "Si", "Si", "Si", "Si", "Si"], "cartesian_positions_angstrom": [[-10.61, 1.936, -18.843], [-4.239, 1.92, -18.826], [-10.611, 4.938, -18.838], [-1.057, 4.934, -18.822], [-7.421, 4.934, -18.825], [-4.239, 4.925, -18.813], [-1.066, 1.925, -18.812], [-7.412, 1.925, -18.814], [-12.213, 3.429, -17.584], [-9.011, 3.429, -17.586], [-12.207, 0.452, -17.567], [-9.014, 0.451, -17.569], [-5.824, 3.42, -17.538], [-2.658, 3.421, -17.538], [-2.664, 0.424, -17.516], [-5.818, 0.423, -17.517], [-10.608, 4.949, -16.269], [-4.239, 1.911, -16.213], [-10.604, 1.917, -16.151], [-7.518, 4.953, -16.142], [-0.958, 4.958, -16.142], [-4.238, 4.918, -16.131], [-1.068, 1.909, -16.113], [-7.404, 1.909, -16.112], [-8.382, 4.6, -13.863], [-0.094, 4.599, -13.858], [-4.238, 4.3, -13.805], [-10.612, 3.006, -13.787], [-2.007, 2.776, -13.74], [-6.471, 2.777, -13.735], [-4.238, 5.972, -11.737], [-0.002, 0.104, -11.692], [-8.476, 0.105, -11.694], [-10.61, 1.555, -11.666], [-2.153, 1.452, -11.595], [-6.323, 1.451, -11.592], [0.015, 4.506, -9.592], [-8.496, 4.506, -9.594], [-4.24, 4.498, -9.561], [-10.613, 2.96, -9.52], [-2.122, 2.964, -9.518], [-6.361, 2.966, -9.517], [0.003, 0.038, -7.439], [-8.495, 0.038, -7.439], [-4.246, 0.054, -7.43], [-10.617, 1.488, -7.427], [-2.115, 1.491, -7.423], [-6.375, 1.491, -7.423], [-8.496, 4.501, -5.309], [-4.248, 4.501, -5.309], [-12.744, 4.501, -5.309], [-10.62, 2.953, -5.309], [-6.372, 2.953, -5.309], [-2.124, 2.953, -5.309], [-8.496, 0.047, -3.186], [-10.62, 1.5, -3.186], [-4.248, 0.047, -3.186], [-6.372, 1.5, -3.186], [-12.744, 0.047, -3.186], [-2.124, 1.5, -3.186], [-8.496, 4.501, -1.062], [-4.248, 4.501, -1.062], [-12.744, 4.501, -1.062], [-10.62, 2.953, -1.062], [-6.372, 2.953, -1.062], [-2.124, 2.953, -1.062], [-8.496, 0.047, 1.062], [-10.62, 1.5, 1.062], [-4.248, 0.047, 1.062], [-6.372, 1.5, 1.062], [-12.744, 0.047, 1.062], [-2.124, 1.5, 1.062], [-8.496, 4.501, 3.186], [-4.248, 4.501, 3.186], [-12.744, 4.501, 3.186], [-10.62, 2.953, 3.186], [-6.372, 2.953, 3.186], [-2.124, 2.953, 3.186], [-8.496, 0.047, 5.309], [-10.62, 1.5, 5.309], [-4.248, 0.047, 5.309], [-6.372, 1.5, 5.309], [-12.744, 0.047, 5.309], [-2.124, 1.5, 5.309], [-6.368, 2.974, 7.399], [-2.128, 2.974, 7.4], [-10.62, 2.965, 7.405], [-4.247, 4.507, 7.451], [-12.735, 4.512, 7.467], [-8.503, 4.512, 7.468], [-6.342, 1.453, 9.469], [-2.158, 1.456, 9.473], [-10.62, 1.554, 9.551], [-0.011, 0.105, 9.573], [-8.49, 0.103, 9.575], [-4.251, 5.997, 9.625], [-6.486, 2.785, 11.6], [-2.009, 2.785, 11.606], [-10.62, 3.0, 11.673], [-4.246, 4.32, 11.675], [-0.094, 4.594, 11.741], [-8.399, 4.594, 11.746], [-4.243, 1.835, 13.859], [-7.415, 1.882, 13.985], [-1.07, 1.882, 13.987], [-0.956, 4.924, 14.019], [-7.534, 4.922, 14.02], [-4.246, 4.88, 14.021], [-10.614, 1.893, 14.029], [-10.616, 4.913, 14.147], [-5.841, 0.383, 15.406], [-2.649, 0.383, 15.406], [-2.648, 3.392, 15.419], [-5.842, 3.391, 15.42], [-12.208, 0.419, 15.455], [-9.026, 0.419, 15.453], [-12.215, 3.396, 15.472], [-9.02, 3.396, 15.472], [-4.244, 1.888, 16.679], [-1.069, 1.892, 16.695], [-4.244, 4.89, 16.688], [-7.419, 1.891, 16.695], [-1.06, 4.899, 16.706], [-7.428, 4.899, 16.705], [-10.616, 4.906, 16.722], [-10.616, 1.903, 16.728], [-9.019, 3.397, 18.04], [-5.835, 3.391, 18.017], [-2.654, 3.391, 18.017], [-12.215, 3.397, 18.04], [-9.02, 0.401, 18.04], [-5.835, 0.397, 18.018], [-2.654, 0.397, 18.018], [-12.213, 0.401, 18.041], [-10.619, 1.9, 19.377], [-7.427, 1.898, 19.365], [-4.246, 1.896, 19.356], [-1.065, 1.898, 19.367], [-10.619, 4.901, 19.374], [-7.428, 4.899, 19.362], [-4.246, 4.897, 19.35], [-1.064, 4.899, 19.364], [-9.021, 3.398, 20.672], [-5.834, 3.397, 20.664], [-2.654, 3.397, 20.666], [-12.212, 3.398, 20.673], [-9.021, 0.397, 20.672], [-5.834, 0.395, 20.664], [-2.654, 0.395, 20.665], [-12.212, 0.396, 20.673], [-10.619, 1.895, 22.02], [-7.432, 1.897, 22.013], [-4.243, 1.896, 22.01], [-1.058, 1.895, 22.017], [-10.619, 4.898, 22.02], [-7.432, 4.898, 22.014], [-4.242, 4.897, 22.011], [-1.058, 4.897, 22.017], [-12.213, 0.396, 23.338], [-9.029, 0.398, 23.329], [-5.839, 0.399, 23.317], [-2.65, 0.397, 23.325], [-12.213, 3.396, 23.328], [-9.03, 3.398, 23.325], [-5.839, 3.399, 23.314], [-2.649, 3.397, 23.321], [-10.617, 1.895, 24.663], [-7.433, 1.901, 24.645], [-4.241, 1.901, 24.644], [-1.06, 1.894, 24.662], [-10.617, 4.894, 24.664], [-7.435, 4.896, 24.646], [-4.24, 4.896, 24.645], [-1.06, 4.893, 24.662]]}, "structure_relaxed_in_r2scan": {"lattice_angstrom": [[0.0, 6.001, 0.0], [-12.744, 0.0, 0.0], [4.778, 1.451, 44.821]], "species": ["Si", "Si", "Si", "Si", "Si", "Si", "Si", "Si", "W", "W", "W", "W", "W", "W", "W", "W", "Si", "P", "Si", "Si", "Si", "Si", "Si", "Si", "As", "As", "As", "In", "In", "In", "In", "In", "In", "P", "P", "P", "As", "As", "As", "In", "In", "In", "In", "In", "In", "P", "P", "P", "As", "As", "As", "In", "In", "In", "In", "P", "In", "P", "In", "P", "As", "As", "As", "In", "In", "In", "In", "P", "In", "P", "In", "P", "As", "As", "As", "In", "In", "In", "In", "P", "In", "P", "In", "P", "In", "In", "In", "As", "As", "As", "P", "P", "P", "In", "In", "In", "In", "In", "In", "As", "As", "As", "As", "Si", "Si", "Si", "Si", "Si", "Si", "Si", "W", "W", "W", "W", "W", "W", "W", "W", "Si", "Si", "Si", "Si", "Si", "Si", "Si", "Si", "Si", "Si", "Si", "Si", "Si", "Si", "Si", "Si", "W", "W", "W", "W", "W", "W", "W", "W", "Si", "Si", "Si", "Si", "Si", "Si", "Si", "Si", "Si", "Si", "Si", "Si", "Si", "Si", "Si", "Si", "W", "W", "W", "W", "W", "W", "W", "W", "Si", "Si", "Si", "Si", "Si", "Si", "Si", "Si"], "cartesian_positions_angstrom": [[-10.617, 1.962, -18.857], [-4.246, 1.945, -18.809], [-10.617, 4.962, -18.835], [-1.053, 4.945, -18.834], [-7.438, 4.946, -18.834], [-4.246, 4.944, -18.837], [-1.07, 1.959, -18.826], [-7.421, 1.96, -18.826], [-12.21, 3.446, -17.582], [-9.025, 3.447, -17.579], [-12.222, 0.488, -17.581], [-9.011, 0.488, -17.584], [-5.841, 3.459, -17.547], [-2.651, 3.458, -17.546], [-2.657, 0.427, -17.52], [-5.833, 0.427, -17.519], [-10.617, 5.031, -16.258], [-4.246, 1.846, -16.17], [-10.617, 1.89, -16.152], [-7.569, 4.985, -16.166], [-0.924, 4.983, -16.167], [-4.245, 4.942, -16.162], [-1.113, 1.921, -16.143], [-7.376, 1.921, -16.142], [-8.439, 4.59, -13.881], [-0.045, 4.589, -13.883], [-4.243, 4.311, -13.842], [-10.613, 2.902, -13.76], [-1.994, 2.746, -13.772], [-6.491, 2.745, -13.772], [-4.244, 5.996, -11.793], [-0.014, 0.072, -11.696], [-8.471, 0.073, -11.694], [-10.615, 1.5, -11.615], [-2.15, 1.456, -11.6], [-6.336, 1.458, -11.6], [0.005, 4.491, -9.584], [-8.494, 4.49, -9.583], [-4.244, 4.512, -9.597], [-10.617, 2.949, -9.508], [-2.135, 2.963, -9.521], [-6.354, 2.963, -9.52], [-0.002, 0.034, -7.448], [-8.49, 0.034, -7.447], [-4.246, 0.04, -7.45], [-10.618, 1.483, -7.412], [-2.122, 1.492, -7.42], [-6.37, 1.492, -7.419], [-8.496, 4.501, -5.309], [-4.248, 4.501, -5.309], [-12.744, 4.501, -5.309], [-10.62, 2.953, -5.309], [-6.372, 2.953, -5.309], [-2.124, 2.953, -5.309], [-8.496, 0.047, -3.186], [-10.62, 1.5, -3.186], [-4.248, 0.047, -3.186], [-6.372, 1.5, -3.186], [-12.744, 0.047, -3.186], [-2.124, 1.5, -3.186], [-8.496, 4.501, -1.062], [-4.248, 4.501, -1.062], [-12.744, 4.501, -1.062], [-10.62, 2.953, -1.062], [-6.372, 2.953, -1.062], [-2.124, 2.953, -1.062], [-8.496, 0.047, 1.062], [-10.62, 1.5, 1.062], [-4.248, 0.047, 1.062], [-6.372, 1.5, 1.062], [-12.744, 0.047, 1.062], [-2.124, 1.5, 1.062], [-8.496, 4.501, 3.186], [-4.248, 4.501, 3.186], [-12.744, 4.501, 3.186], [-10.62, 2.953, 3.186], [-6.372, 2.953, 3.186], [-2.124, 2.953, 3.186], [-8.496, 0.047, 5.309], [-10.62, 1.5, 5.309], [-4.248, 0.047, 5.309], [-6.372, 1.5, 5.309], [-12.744, 0.047, 5.309], [-2.124, 1.5, 5.309], [-6.359, 2.976, 7.402], [-2.141, 2.977, 7.401], [-10.622, 2.966, 7.401], [-4.251, 4.526, 7.468], [-12.745, 4.502, 7.451], [-8.499, 4.502, 7.451], [-6.348, 1.462, 9.472], [-2.158, 1.461, 9.471], [-10.625, 1.499, 9.492], [-0.026, 0.073, 9.566], [-8.479, 0.072, 9.566], [-4.253, 6.006, 9.667], [-6.533, 2.753, 11.636], [-1.979, 2.749, 11.636], [-10.626, 2.887, 11.641], [-4.255, 4.317, 11.714], [-0.045, 4.591, 11.759], [-8.469, 4.598, 11.764], [-4.244, 1.739, 13.837], [-7.385, 1.894, 14.022], [-1.112, 1.895, 14.02], [-0.927, 4.933, 14.045], [-7.569, 4.935, 14.047], [-4.247, 4.901, 14.05], [-10.616, 1.857, 14.024], [-10.614, 4.975, 14.15], [-5.848, 0.38, 15.405], [-2.644, 0.38, 15.406], [-2.65, 3.414, 15.421], [-5.844, 3.413, 15.422], [-12.222, 0.444, 15.456], [-9.014, 0.445, 15.462], [-12.208, 3.402, 15.463], [-9.026, 3.402, 15.465], [-4.246, 1.898, 16.673], [-1.071, 1.914, 16.706], [-4.247, 4.902, 16.71], [-7.42, 1.914, 16.709], [-1.055, 4.897, 16.712], [-7.437, 4.897, 16.714], [-10.619, 4.919, 16.717], [-10.618, 1.917, 16.738], [-9.025, 3.41, 18.056], [-5.836, 3.405, 18.037], [-2.655, 3.404, 18.036], [-12.212, 3.41, 18.054], [-9.022, 0.412, 18.058], [-5.838, 0.408, 18.038], [-2.654, 0.408, 18.038], [-12.214, 0.412, 18.056], [-10.619, 1.909, 19.371], [-7.424, 1.908, 19.366], [-4.245, 1.906, 19.365], [-1.068, 1.906, 19.368], [-10.62, 4.912, 19.38], [-7.427, 4.911, 19.368], [-4.246, 4.908, 19.348], [-1.064, 4.91, 19.369], [-9.026, 3.407, 20.677], [-5.836, 3.41, 20.673], [-2.654, 3.409, 20.674], [-12.213, 3.407, 20.679], [-9.022, 0.408, 20.679], [-5.836, 0.406, 20.677], [-2.658, 0.406, 20.676], [-12.213, 0.408, 20.678], [-10.621, 1.906, 22.026], [-7.432, 1.909, 22.023], [-4.245, 1.908, 22.02], [-1.06, 1.906, 22.025], [-10.621, 4.909, 22.024], [-7.435, 4.906, 22.022], [-4.245, 4.906, 22.023], [-1.057, 4.908, 22.024], [-12.212, 0.406, 23.352], [-9.03, 0.408, 23.335], [-5.838, 0.409, 23.32], [-2.649, 0.407, 23.333], [-12.212, 3.405, 23.332], [-9.033, 3.406, 23.336], [-5.837, 3.408, 23.332], [-2.647, 3.406, 23.333], [-10.619, 1.905, 24.661], [-7.434, 1.909, 24.643], [-4.244, 1.91, 24.644], [-1.061, 1.905, 24.661], [-10.621, 4.903, 24.662], [-7.435, 4.908, 24.647], [-4.244, 4.908, 24.648], [-1.058, 4.903, 24.662]]}}, {"contact_face": "(101)", "contact_strains_percent": [0.7, -6.6], "area_angstrom2": 51.0, "formula": "As12In23P14Si34W16", "electron_barrier_eV": -0.49, "hole_barrier_eV": 1.24, "interface_energy_J_per_m2": 1.91, "rough_electron_barriers_at_the_semiconductors_upper_and_lower_faces_from_the_field_in_its_middle_eV": [-0.41, -0.57], "k_mesh": [4, 4, 1], "largest_force_eV_per_angstrom": 0.108, "relaxation_settled": true, "thickest_mixed_layer_angstrom": 0.5, "contact_atoms": 50, "contact_atoms_over_3.6_angstrom_from_the_semiconductors": 33, "structure_from_the_learned_potential": {"lattice_angstrom": [[0.0, 6.001, 0.0], [-8.496, 0.0, 0.0], [0.163, 2.212, 39.054]], "species": ["Si", "Si", "Si", "Si", "W", "W", "W", "W", "Si", "Si", "Si", "Si", "Si", "P", "P", "In", "As", "In", "As", "In", "P", "In", "P", "In", "As", "As", "In", "In", "In", "P", "In", "P", "As", "As", "In", "In", "In", "P", "In", "P", "As", "As", "In", "In", "In", "P", "In", "P", "In", "In", "As", "As", "P", "In", "P", "In", "In", "As", "In", "As", "Si", "P", "P", "Si", "Si", "Si", "Si", "W", "W", "W", "W", "Si", "Si", "Si", "Si", "Si", "Si", "Si", "Si", "W", "W", "W", "W", "Si", "Si", "Si", "Si", "Si", "Si", "Si", "Si", "W", "W", "W", "W", "Si", "Si", "Si", "Si"], "cartesian_positions_angstrom": [[-7.576, 3.969, -15.232], [-3.306, 5.499, -15.209], [-7.565, 1.023, -15.145], [-3.306, 2.476, -15.096], [-0.914, 5.494, -14.248], [-0.86, 2.5, -14.204], [-5.137, 4.019, -14.182], [-5.165, 1.004, -14.202], [-6.99, 5.402, -13.309], [-6.947, 2.58, -13.174], [-2.651, 4.017, -13.161], [-2.799, 0.823, -13.102], [-4.49, 5.361, -12.095], [-1.778, 2.298, -11.811], [-6.256, 0.982, -11.634], [-0.478, 5.863, -11.482], [-4.248, 4.609, -9.747], [-6.227, 2.86, -9.626], [-8.382, 4.425, -9.406], [-2.127, 3.094, -9.366], [-6.354, 1.516, -7.449], [-4.29, 0.017, -7.455], [-2.151, 1.451, -7.435], [-8.466, 0.084, -7.376], [-4.248, 4.501, -5.309], [-8.496, 4.501, -5.309], [-6.372, 2.953, -5.309], [-2.124, 2.953, -5.309], [-4.248, 0.047, -3.186], [-6.372, 1.5, -3.186], [-8.496, 0.047, -3.186], [-2.124, 1.5, -3.186], [-4.248, 4.501, -1.062], [-8.496, 4.501, -1.062], [-6.372, 2.953, -1.062], [-2.124, 2.953, -1.062], [-4.248, 0.047, 1.062], [-6.372, 1.5, 1.062], [-8.496, 0.047, 1.062], [-2.124, 1.5, 1.062], [-4.248, 4.501, 3.186], [-8.496, 4.501, 3.186], [-6.372, 2.953, 3.186], [-2.124, 2.953, 3.186], [-4.248, 0.047, 5.309], [-6.372, 1.5, 5.309], [-8.496, 0.047, 5.309], [-2.124, 1.5, 5.309], [-6.398, 2.995, 7.367], [-2.104, 2.95, 7.408], [-4.234, 4.495, 7.438], [-0.02, 4.534, 7.509], [-6.424, 1.457, 9.425], [-4.26, 0.108, 9.508], [-2.112, 1.512, 9.568], [-0.019, 0.012, 9.709], [-6.488, 3.005, 11.4], [-4.308, 4.448, 11.549], [-1.978, 3.065, 11.593], [-8.427, 4.646, 12.055], [-5.214, 5.472, 13.476], [-6.277, 1.492, 13.478], [-1.91, 1.801, 13.893], [-8.09, 4.706, 14.658], [-3.631, 0.36, 14.838], [-8.014, 1.657, 14.846], [-3.711, 3.126, 14.899], [-5.54, 4.692, 15.839], [-1.284, 0.227, 15.863], [-1.283, 3.189, 15.877], [-5.508, 1.707, 15.91], [-7.356, 3.227, 16.77], [-3.112, 4.714, 16.779], [-7.35, 0.18, 16.786], [-3.125, 1.716, 16.89], [-0.67, 1.708, 17.818], [-4.937, 0.178, 17.82], [-4.936, 3.226, 17.843], [-0.671, 4.715, 17.847], [-2.499, 3.212, 18.855], [-6.754, 4.708, 18.856], [-2.502, 0.206, 18.849], [-6.751, 1.706, 18.831], [-0.076, 3.198, 19.842], [-4.324, 4.709, 19.857], [-0.077, 0.216, 19.847], [-4.324, 1.703, 19.853], [-6.168, 3.199, 20.85], [-1.919, 4.708, 20.856], [-6.169, 0.215, 20.852], [-1.921, 1.707, 20.862], [-3.744, 3.208, 21.861], [-7.989, 4.705, 21.838], [-3.748, 0.204, 21.867], [-7.995, 1.709, 21.857], [-1.318, 3.23, 22.886], [-5.554, 4.697, 22.871], [-1.325, 0.181, 22.879], [-5.568, 1.717, 22.9]]}, "structure_relaxed_in_r2scan": {"lattice_angstrom": [[0.0, 6.001, 0.0], [-8.496, 0.0, 0.0], [0.088, 2.312, 39.083]], "species": ["Si", "Si", "Si", "Si", "W", "W", "W", "W", "Si", "Si", "Si", "Si", "Si", "P", "P", "In", "As", "In", "As", "In", "P", "In", "P", "In", "As", "As", "In", "In", "In", "P", "In", "P", "As", "As", "In", "In", "In", "P", "In", "P", "As", "As", "In", "In", "In", "P", "In", "P", "In", "In", "As", "As", "P", "In", "P", "In", "In", "As", "In", "As", "Si", "P", "P", "Si", "Si", "Si", "Si", "W", "W", "W", "W", "Si", "Si", "Si", "Si", "Si", "Si", "Si", "Si", "W", "W", "W", "W", "Si", "Si", "Si", "Si", "Si", "Si", "Si", "Si", "W", "W", "W", "W", "Si", "Si", "Si", "Si"], "cartesian_positions_angstrom": [[-7.53, 3.881, -15.202], [-3.266, 5.406, -15.188], [-7.513, 0.935, -15.089], [-3.272, 2.385, -15.041], [-0.846, 5.409, -14.241], [-0.837, 2.423, -14.148], [-5.107, 3.903, -14.188], [-5.135, 0.908, -14.072], [-6.945, 5.262, -13.281], [-6.931, 2.522, -13.159], [-2.604, 3.982, -13.15], [-2.696, 0.737, -13.111], [-4.401, 5.253, -12.126], [-1.809, 2.224, -11.751], [-6.268, 1.031, -11.579], [-0.303, 6.003, -11.483], [-4.355, 4.637, -9.746], [-6.314, 2.878, -9.645], [-8.474, 4.441, -9.428], [-2.231, 3.136, -9.381], [-6.383, 1.535, -7.436], [-4.311, 0.056, -7.454], [-2.169, 1.479, -7.433], [-8.486, 0.081, -7.405], [-4.248, 4.501, -5.309], [-8.496, 4.501, -5.309], [-6.372, 2.953, -5.309], [-2.124, 2.953, -5.309], [-4.248, 0.047, -3.186], [-6.372, 1.5, -3.186], [-8.496, 0.047, -3.186], [-2.124, 1.5, -3.186], [-4.248, 4.501, -1.062], [-8.496, 4.501, -1.062], [-6.372, 2.953, -1.062], [-2.124, 2.953, -1.062], [-4.248, 0.047, 1.062], [-6.372, 1.5, 1.062], [-8.496, 0.047, 1.062], [-2.124, 1.5, 1.062], [-4.248, 4.501, 3.186], [-8.496, 4.501, 3.186], [-6.372, 2.953, 3.186], [-2.124, 2.953, 3.186], [-4.248, 0.047, 5.309], [-6.372, 1.5, 5.309], [-8.496, 0.047, 5.309], [-2.124, 1.5, 5.309], [-6.399, 2.998, 7.386], [-2.118, 2.955, 7.42], [-4.242, 4.509, 7.435], [-0.03, 4.527, 7.476], [-6.442, 1.449, 9.414], [-4.268, 0.118, 9.532], [-2.117, 1.524, 9.561], [-0.033, -0.003, 9.689], [-6.515, 2.972, 11.416], [-4.344, 4.421, 11.519], [-1.991, 3.063, 11.608], [-8.432, 4.651, 12.012], [-5.149, 5.514, 13.45], [-6.218, 1.51, 13.494], [-2.013, 1.912, 13.928], [-8.058, 4.706, 14.703], [-3.652, 0.366, 14.865], [-7.938, 1.7, 14.904], [-3.749, 3.096, 14.938], [-5.511, 4.689, 15.806], [-1.266, 0.261, 15.804], [-1.227, 3.214, 15.89], [-5.508, 1.702, 15.965], [-7.319, 3.237, 16.793], [-3.071, 4.721, 16.747], [-7.325, 0.19, 16.8], [-3.091, 1.728, 16.916], [-0.656, 1.71, 17.835], [-4.915, 0.172, 17.834], [-4.91, 3.226, 17.863], [-0.656, 4.731, 17.864], [-2.48, 3.219, 18.883], [-6.742, 4.713, 18.874], [-2.487, 0.205, 18.864], [-6.738, 1.705, 18.869], [-0.068, 3.205, 19.876], [-4.313, 4.713, 19.882], [-0.07, 0.223, 19.894], [-4.317, 1.705, 19.892], [-6.172, 3.202, 20.896], [-1.929, 4.713, 20.898], [-6.172, 0.216, 20.9], [-1.928, 1.713, 20.895], [-3.757, 3.214, 21.912], [-7.993, 4.706, 21.896], [-3.758, 0.2, 21.925], [-8.011, 1.721, 21.917], [-1.34, 3.239, 22.932], [-5.572, 4.686, 22.929], [-1.351, 0.187, 22.923], [-5.588, 1.727, 22.971]]}}, {"contact_face": "(101)", "contact_strains_percent": [-0.0, -5.9], "area_angstrom2": 102.0, "formula": "As24In51P28Si65W32", "electron_barrier_eV": -0.49, "hole_barrier_eV": 1.24, "interface_energy_J_per_m2": 1.8, "k_mesh": [4, 2, 1], "largest_force_eV_per_angstrom": 0.039, "relaxation_settled": true, "thickest_mixed_layer_angstrom": 0.0, "contact_atoms": 97, "contact_atoms_over_3.6_angstrom_from_the_semiconductors": 65, "structure_from_the_learned_potential": {"lattice_angstrom": [[8.496, 0.0, 0.0], [0.0, 12.002, 0.0], [1.531, 5.27, 39.672]], "species": ["Si", "Si", "Si", "Si", "Si", "Si", "Si", "Si", "Si", "Si", "Si", "Si", "Si", "Si", "Si", "Si", "W", "W", "W", "W", "W", "W", "W", "W", "Si", "Si", "Si", "Si", "Si", "Si", "Si", "Si", "Si", "P", "P", "P", "P", "In", "In", "In", "As", "As", "As", "In", "In", "In", "In", "As", "P", "P", "In", "In", "In", "P", "P", "In", "As", "As", "As", "As", "In", "In", "In", "In", "In", "P", "In", "P", "In", "P", "In", "P", "As", "As", "As", "As", "In", "In", "In", "In", "In", "P", "In", "P", "In", "P", "In", "P", "As", "As", "As", "As", "In", "In", "In", "In", "In", "P", "In", "P", "In", "P", "In", "P", "In", "In", "As", "In", "As", "In", "As", "As", "In", "In", "P", "P", "P", "P", "In", "In", "As", "As", "In", "In", "In", "In", "As", "As", "In", "In", "In", "In", "P", "P", "P", "P", "Si", "Si", "Si", "Si", "Si", "Si", "Si", "Si", "W", "W", "W", "W", "W", "W", "W", "W", "Si", "Si", "Si", "Si", "Si", "Si", "Si", "Si", "Si", "Si", "Si", "Si", "Si", "Si", "Si", "Si", "W", "W", "W", "W", "W", "W", "W", "W", "Si", "Si", "Si", "Si", "Si", "Si", "Si", "Si", "Si", "Si", "Si", "Si", "Si", "Si", "Si", "Si", "W", "W", "W", "W", "W", "W", "W", "W"], "cartesian_positions_angstrom": [[1.88, 8.889, -16.194], [6.127, 8.887, -16.192], [4.006, 2.898, -16.175], [8.25, 2.904, -16.175], [0.818, 11.888, -16.183], [7.18, 5.889, -16.18], [5.067, 11.888, -16.181], [2.932, 5.89, -16.174], [4.016, 9.726, -15.2], [8.266, 9.726, -15.199], [7.205, 0.777, -15.188], [2.958, 0.779, -15.187], [0.818, 6.76, -15.176], [5.073, 6.757, -15.175], [1.881, 3.747, -15.149], [6.125, 3.753, -15.146], [8.228, 4.622, -14.26], [1.896, 10.613, -14.259], [6.138, 10.61, -14.259], [2.933, 7.608, -14.233], [3.984, 4.627, -14.216], [0.833, 1.613, -14.221], [7.181, 7.618, -14.229], [5.084, 1.616, -14.215], [8.305, 11.498, -13.388], [4.057, 11.5, -13.384], [1.909, 5.532, -13.257], [5.136, 8.561, -13.244], [0.889, 8.588, -13.231], [3.069, 2.536, -13.224], [7.325, 2.559, -13.217], [6.168, 5.555, -13.196], [4.213, 5.506, -11.841], [7.844, 7.849, -11.799], [3.644, 7.687, -11.791], [5.877, 1.834, -11.756], [1.617, 1.84, -11.753], [8.448, 5.398, -11.514], [2.157, 11.37, -11.45], [6.432, 11.376, -11.448], [4.401, 10.587, -9.674], [4.043, 4.571, -9.65], [0.185, 10.599, -9.641], [6.602, 8.84, -9.649], [2.355, 8.792, -9.629], [1.939, 2.971, -9.477], [6.076, 2.947, -9.461], [8.267, 4.352, -9.22], [6.359, 7.514, -7.474], [2.135, 7.484, -7.45], [4.278, 11.99, -7.442], [4.245, 6.05, -7.434], [0.048, 0.042, -7.438], [2.178, 1.47, -7.434], [6.364, 1.446, -7.425], [8.474, 6.116, -7.334], [0.0, 10.502, -5.309], [0.0, 4.501, -5.309], [4.248, 10.502, -5.309], [4.248, 4.501, -5.309], [6.372, 8.954, -5.309], [6.372, 2.953, -5.309], [2.124, 8.954, -5.309], [2.124, 2.953, -5.309], [0.0, 0.047, -3.186], [6.372, 7.501, -3.186], [0.0, 6.048, -3.186], [6.372, 1.5, -3.186], [4.248, 0.047, -3.186], [2.124, 7.501, -3.186], [4.248, 6.048, -3.186], [2.124, 1.5, -3.186], [0.0, 10.502, -1.062], [0.0, 4.501, -1.062], [4.248, 10.502, -1.062], [4.248, 4.501, -1.062], [6.372, 8.954, -1.062], [6.372, 2.953, -1.062], [2.124, 8.954, -1.062], [2.124, 2.953, -1.062], [0.0, 0.047, 1.062], [6.372, 7.501, 1.062], [0.0, 6.048, 1.062], [6.372, 1.5, 1.062], [4.248, 0.047, 1.062], [2.124, 7.501, 1.062], [4.248, 6.048, 1.062], [2.124, 1.5, 1.062], [0.0, 10.502, 3.186], [0.0, 4.501, 3.186], [4.248, 10.502, 3.186], [4.248, 4.501, 3.186], [6.372, 8.954, 3.186], [6.372, 2.953, 3.186], [2.124, 8.954, 3.186], [2.124, 2.953, 3.186], [0.0, 0.047, 5.309], [6.372, 7.501, 5.309], [0.0, 6.048, 5.309], [6.372, 1.5, 5.309], [4.248, 0.047, 5.309], [2.124, 7.501, 5.309], [4.248, 6.048, 5.309], [2.124, 1.5, 5.309], [6.362, 2.974, 7.397], [2.114, 2.974, 7.397], [8.494, 10.491, 7.431], [2.122, 8.93, 7.427], [4.246, 10.491, 7.431], [6.37, 8.93, 7.427], [4.24, 4.494, 7.454], [8.488, 4.494, 7.454], [8.476, 0.142, 9.45], [4.228, 0.142, 9.45], [6.37, 7.393, 9.532], [2.123, 7.393, 9.531], [6.353, 1.564, 9.586], [2.105, 1.564, 9.586], [4.247, 5.963, 9.612], [-0.001, 5.963, 9.612], [8.477, 10.447, 11.437], [4.23, 10.447, 11.437], [6.34, 8.945, 11.524], [2.092, 8.945, 11.524], [6.345, 2.933, 11.76], [2.097, 2.933, 11.76], [8.467, 4.66, 11.928], [4.219, 4.66, 11.928], [6.227, 5.568, 13.68], [1.98, 5.568, 13.68], [8.296, 11.483, 13.756], [4.048, 11.483, 13.756], [6.927, 1.666, 13.96], [2.679, 1.666, 13.96], [6.374, 8.308, 14.064], [2.126, 8.308, 14.064], [6.543, 10.186, 15.479], [2.295, 10.186, 15.479], [7.693, 7.232, 15.515], [3.445, 7.232, 15.515], [1.198, 1.211, 15.525], [5.446, 1.211, 15.524], [4.446, 4.254, 15.554], [0.198, 4.254, 15.554], [7.651, 2.156, 16.436], [3.403, 2.155, 16.436], [6.599, 5.149, 16.488], [2.351, 5.149, 16.488], [4.472, 11.11, 16.487], [0.224, 11.11, 16.488], [5.529, 8.101, 16.511], [1.281, 8.101, 16.511], [5.525, 2.997, 17.414], [1.277, 2.997, 17.414], [3.407, 8.984, 17.427], [7.655, 8.984, 17.427], [2.342, 11.994, 17.423], [6.59, 11.994, 17.422], [0.227, 5.971, 17.477], [4.475, 5.971, 17.477], [4.47, 0.842, 18.403], [0.222, 0.842, 18.402], [5.54, 9.828, 18.423], [1.292, 9.828, 18.423], [7.659, 3.843, 18.426], [3.411, 3.843, 18.426], [6.601, 6.849, 18.44], [2.353, 6.849, 18.44], [0.224, 7.707, 19.484], [4.472, 7.707, 19.485], [3.412, 10.709, 19.462], [7.658, 10.709, 19.464], [2.349, 1.708, 19.439], [6.597, 1.708, 19.439], [1.286, 4.707, 19.472], [5.534, 4.707, 19.472], [2.345, 8.582, 20.47], [6.594, 8.581, 20.471], [5.532, 11.576, 20.454], [1.284, 11.576, 20.453], [4.473, 2.572, 20.456], [0.224, 2.572, 20.456], [3.408, 5.579, 20.471], [7.656, 5.578, 20.471], [4.471, 9.426, 21.463], [0.222, 9.426, 21.463], [7.657, 0.418, 21.448], [3.41, 0.418, 21.448], [6.6, 3.418, 21.454], [2.352, 3.418, 21.454], [5.536, 6.425, 21.467], [1.288, 6.425, 21.466], [7.657, 7.292, 22.472], [3.409, 7.294, 22.475], [2.345, 10.297, 22.454], [6.59, 10.296, 22.466], [1.283, 1.289, 22.453], [5.531, 1.29, 22.452], [0.226, 4.288, 22.449], [4.474, 4.29, 22.448]]}, "structure_relaxed_in_r2scan": {"lattice_angstrom": [[8.496, 0.0, 0.0], [0.0, 12.002, 0.0], [1.579, 5.333, 39.698]], "species": ["Si", "Si", "Si", "Si", "Si", "Si", "Si", "Si", "Si", "Si", "Si", "Si", "Si", "Si", "Si", "Si", "W", "W", "W", "W", "W", "W", "W", "W", "Si", "Si", "Si", "Si", "Si", "Si", "Si", "Si", "Si", "P", "P", "P", "P", "In", "In", "In", "As", "As", "As", "In", "In", "In", "In", "As", "P", "P", "In", "In", "In", "P", "P", "In", "As", "As", "As", "As", "In", "In", "In", "In", "In", "P", "In", "P", "In", "P", "In", "P", "As", "As", "As", "As", "In", "In", "In", "In", "In", "P", "In", "P", "In", "P", "In", "P", "As", "As", "As", "As", "In", "In", "In", "In", "In", "P", "In", "P", "In", "P", "In", "P", "In", "In", "As", "In", "As", "In", "As", "As", "In", "In", "P", "P", "P", "P", "In", "In", "As", "As", "In", "In", "In", "In", "As", "As", "In", "In", "In", "In", "P", "P", "P", "P", "Si", "Si", "Si", "Si", "Si", "Si", "Si", "Si", "W", "W", "W", "W", "W", "W", "W", "W", "Si", "Si", "Si", "Si", "Si", "Si", "Si", "Si", "Si", "Si", "Si", "Si", "Si", "Si", "Si", "Si", "W", "W", "W", "W", "W", "W", "W", "W", "Si", "Si", "Si", "Si", "Si", "Si", "Si", "Si", "Si", "Si", "Si", "Si", "Si", "Si", "Si", "Si", "W", "W", "W", "W", "W", "W", "W", "W"], "cartesian_positions_angstrom": [[1.842, 8.843, -16.196], [6.09, 8.839, -16.195], [3.968, 2.853, -16.174], [8.207, 2.855, -16.175], [0.774, 11.85, -16.184], [7.136, 5.846, -16.179], [5.021, 11.846, -16.178], [2.893, 5.842, -16.173], [3.974, 9.664, -15.208], [8.225, 9.67, -15.21], [7.151, 0.741, -15.207], [2.905, 0.744, -15.203], [0.769, 6.716, -15.21], [5.027, 6.707, -15.196], [1.843, 3.69, -15.168], [6.084, 3.706, -15.168], [8.204, 4.58, -14.263], [1.867, 10.574, -14.27], [6.109, 10.568, -14.265], [2.904, 7.563, -14.221], [3.958, 4.581, -14.214], [0.798, 1.573, -14.211], [7.155, 7.576, -14.237], [5.049, 1.575, -14.2], [8.271, 11.462, -13.432], [4.023, 11.465, -13.425], [1.872, 5.471, -13.339], [5.127, 8.51, -13.256], [0.87, 8.537, -13.247], [3.03, 2.494, -13.233], [7.285, 2.497, -13.237], [6.146, 5.516, -13.216], [4.209, 5.495, -11.839], [7.842, 7.874, -11.783], [3.66, 7.68, -11.786], [5.862, 1.894, -11.713], [1.595, 1.909, -11.71], [8.359, 5.427, -11.544], [2.084, 11.453, -11.508], [6.374, 11.45, -11.499], [4.422, 10.595, -9.711], [4.116, 4.602, -9.62], [0.206, 10.611, -9.667], [6.596, 8.867, -9.664], [2.348, 8.785, -9.674], [2.027, 3.011, -9.454], [6.152, 2.976, -9.426], [8.337, 4.381, -9.236], [6.367, 7.537, -7.458], [2.135, 7.51, -7.434], [4.326, 11.984, -7.472], [4.245, 6.08, -7.427], [0.098, 0.046, -7.464], [2.222, 1.479, -7.416], [6.406, 1.448, -7.399], [8.48, 6.131, -7.346], [0.0, 10.502, -5.309], [0.0, 4.501, -5.309], [4.248, 10.502, -5.309], [4.248, 4.501, -5.309], [6.372, 8.954, -5.309], [6.372, 2.953, -5.309], [2.124, 8.954, -5.309], [2.124, 2.953, -5.309], [0.0, 0.047, -3.186], [6.372, 7.501, -3.186], [0.0, 6.048, -3.186], [6.372, 1.5, -3.186], [4.248, 0.047, -3.186], [2.124, 7.501, -3.186], [4.248, 6.048, -3.186], [2.124, 1.5, -3.186], [0.0, 10.502, -1.062], [0.0, 4.501, -1.062], [4.248, 10.502, -1.062], [4.248, 4.501, -1.062], [6.372, 8.954, -1.062], [6.372, 2.953, -1.062], [2.124, 8.954, -1.062], [2.124, 2.953, -1.062], [0.0, 0.047, 1.062], [6.372, 7.501, 1.062], [0.0, 6.048, 1.062], [6.372, 1.5, 1.062], [4.248, 0.047, 1.062], [2.124, 7.501, 1.062], [4.248, 6.048, 1.062], [2.124, 1.5, 1.062], [0.0, 10.502, 3.186], [0.0, 4.501, 3.186], [4.248, 10.502, 3.186], [4.248, 4.501, 3.186], [6.372, 8.954, 3.186], [6.372, 2.953, 3.186], [2.124, 8.954, 3.186], [2.124, 2.953, 3.186], [0.0, 0.047, 5.309], [6.372, 7.501, 5.309], [0.0, 6.048, 5.309], [6.372, 1.5, 5.309], [4.248, 0.047, 5.309], [2.124, 7.501, 5.309], [4.248, 6.048, 5.309], [2.124, 1.5, 5.309], [6.361, 2.979, 7.413], [2.112, 2.979, 7.413], [8.483, 10.469, 7.403], [2.113, 8.92, 7.449], [4.235, 10.469, 7.403], [6.36, 8.92, 7.449], [4.238, 4.511, 7.452], [8.486, 4.512, 7.453], [8.458, 0.102, 9.442], [4.21, 0.102, 9.442], [6.363, 7.414, 9.544], [2.115, 7.414, 9.544], [6.334, 1.518, 9.527], [2.086, 1.518, 9.527], [4.238, 5.971, 9.651], [-0.01, 5.971, 9.652], [8.508, 10.463, 11.465], [4.26, 10.463, 11.465], [6.371, 8.955, 11.567], [2.123, 8.955, 11.567], [6.279, 2.918, 11.702], [2.031, 2.918, 11.702], [8.396, 4.633, 11.922], [4.148, 4.633, 11.922], [6.233, 5.593, 13.664], [1.986, 5.593, 13.665], [8.3, 11.513, 13.789], [4.052, 11.513, 13.789], [6.872, 1.666, 13.916], [2.624, 1.666, 13.916], [6.386, 8.322, 14.093], [2.138, 8.322, 14.093], [6.535, 10.206, 15.527], [2.286, 10.206, 15.527], [7.678, 7.231, 15.554], [3.43, 7.231, 15.554], [1.201, 1.25, 15.538], [5.449, 1.25, 15.538], [4.445, 4.255, 15.595], [0.197, 4.255, 15.596], [7.65, 2.158, 16.449], [3.402, 2.158, 16.449], [6.595, 5.158, 16.511], [2.347, 5.158, 16.512], [4.474, 11.131, 16.5], [0.226, 11.131, 16.501], [5.533, 8.123, 16.522], [1.285, 8.123, 16.522], [5.545, 3.003, 17.446], [1.297, 3.003, 17.446], [3.415, 9.011, 17.453], [7.663, 9.011, 17.453], [2.351, 12.014, 17.438], [6.599, 12.014, 17.438], [0.238, 5.995, 17.508], [4.486, 5.995, 17.508], [4.483, 0.855, 18.417], [0.235, 0.855, 18.417], [5.549, 9.852, 18.438], [1.301, 9.852, 18.439], [7.675, 3.856, 18.431], [3.427, 3.856, 18.431], [6.61, 6.878, 18.453], [2.362, 6.878, 18.453], [0.231, 7.731, 19.496], [4.48, 7.731, 19.495], [3.423, 10.73, 19.473], [7.67, 10.729, 19.475], [2.363, 1.73, 19.455], [6.61, 1.73, 19.456], [1.299, 4.729, 19.48], [5.547, 4.728, 19.48], [2.355, 8.604, 20.494], [6.603, 8.602, 20.495], [5.544, 11.595, 20.478], [1.297, 11.596, 20.476], [4.487, 2.595, 20.478], [0.239, 2.596, 20.477], [3.421, 5.598, 20.496], [7.668, 5.597, 20.496], [4.474, 9.448, 21.478], [0.226, 9.448, 21.479], [7.665, 0.436, 21.46], [3.417, 0.436, 21.459], [6.606, 3.434, 21.468], [2.358, 3.436, 21.467], [5.54, 6.444, 21.475], [1.292, 6.445, 21.474], [7.662, 7.307, 22.494], [3.415, 7.311, 22.495], [2.351, 10.31, 22.482], [6.596, 10.312, 22.487], [1.294, 1.306, 22.47], [5.541, 1.303, 22.474], [0.234, 4.31, 22.48], [4.482, 4.31, 22.479]]}}, {"contact_face": "(101)", "contact_strains_percent": [0.4, -6.3], "area_angstrom2": 102.0, "formula": "As24In52P29Si64W32", "electron_barrier_eV": -0.14, "hole_barrier_eV": 0.89, "interface_energy_J_per_m2": 2.02, "k_mesh": [4, 2, 1], "largest_force_eV_per_angstrom": 0.051, "relaxation_settled": true, "thickest_mixed_layer_angstrom": 0.6, "contact_atoms": 96, "contact_atoms_over_3.6_angstrom_from_the_semiconductors": 63, "structure_from_the_learned_potential": {"lattice_angstrom": [[-8.496, 0.0, 0.0], [-4.248, -12.002, 0.0], [3.75, 2.05, 40.374]], "species": ["Si", "Si", "Si", "Si", "Si", "Si", "Si", "Si", "Si", "Si", "Si", "Si", "Si", "Si", "Si", "Si", "W", "W", "W", "W", "W", "W", "W", "W", "Si", "Si", "Si", "Si", "Si", "Si", "Si", "Si", "P", "P", "P", "P", "In", "In", "In", "In", "As", "In", "As", "In", "In", "As", "As", "In", "P", "In", "P", "In", "P", "In", "P", "In", "As", "As", "As", "As", "In", "In", "In", "In", "In", "P", "In", "P", "In", "P", "In", "P", "As", "As", "As", "As", "In", "In", "In", "In", "In", "P", "In", "P", "In", "P", "In", "P", "As", "As", "As", "As", "In", "In", "In", "In", "In", "P", "In", "P", "In", "P", "In", "P", "In", "In", "As", "In", "In", "As", "As", "As", "P", "P", "In", "In", "P", "In", "In", "P", "In", "In", "As", "In", "In", "As", "As", "As", "P", "P", "In", "In", "P", "In", "In", "P", "Si", "P", "Si", "Si", "Si", "Si", "Si", "Si", "Si", "W", "W", "W", "W", "W", "W", "W", "W", "Si", "Si", "Si", "Si", "Si", "Si", "Si", "Si", "Si", "Si", "Si", "Si", "Si", "Si", "Si", "Si", "W", "W", "W", "W", "W", "W", "W", "W", "Si", "Si", "Si", "Si", "Si", "Si", "Si", "Si", "Si", "Si", "Si", "Si", "Si", "Si", "Si", "Si", "W", "W", "W", "W", "W", "W", "W", "W"], "cartesian_positions_angstrom": [[-6.252, -3.892, -16.577], [-8.909, -2.4, -16.557], [-6.767, -8.409, -16.554], [-9.966, -11.385, -16.552], [-9.438, -6.907, -16.552], [-3.582, -5.412, -16.544], [-3.05, -0.898, -16.532], [-4.114, -9.901, -16.519], [-7.317, -6.062, -15.571], [-6.786, -1.535, -15.568], [-7.81, -10.549, -15.546], [-4.127, -3.034, -15.536], [-9.98, -4.554, -15.522], [-10.51, -9.049, -15.512], [-4.685, -7.526, -15.506], [-0.927, -0.047, -15.496], [-8.375, -8.198, -14.668], [-7.85, -3.69, -14.66], [-5.214, -5.15, -14.624], [-4.666, -0.649, -14.613], [-11.534, -11.183, -14.604], [-2.531, -6.679, -14.553], [-1.984, -2.175, -14.552], [-5.688, -9.667, -14.518], [-5.758, -2.857, -13.644], [-8.834, -5.943, -13.621], [-8.296, -1.436, -13.622], [-3.109, -4.401, -13.611], [-6.812, -11.884, -13.575], [-9.332, -10.339, -13.565], [-3.532, -8.865, -13.548], [-6.35, -7.427, -13.543], [-5.599, -5.86, -12.254], [-2.397, -2.982, -12.123], [-6.053, -10.409, -12.088], [-10.872, -10.058, -11.93], [-4.448, -1.301, -11.903], [-7.642, -4.287, -11.796], [-3.193, -6.673, -11.776], [-12.577, -11.93, -11.518], [-8.479, -7.315, -9.915], [-6.434, -8.945, -9.768], [-4.08, -7.647, -9.488], [-2.163, -2.869, -9.443], [-6.615, -3.172, -9.414], [-8.52, -1.356, -9.364], [-4.475, -1.609, -9.346], [-10.363, -9.013, -9.364], [-6.414, -10.388, -7.545], [-8.476, -6.122, -7.542], [-2.055, -4.536, -7.486], [-4.201, -5.952, -7.449], [-10.601, -10.543, -7.374], [-8.474, -11.902, -7.366], [-6.393, -4.617, -7.358], [-4.321, -11.818, -7.304], [-8.496, -7.501, -5.309], [-4.248, -7.501, -5.309], [-4.248, -1.5, -5.309], [-8.496, -1.5, -5.309], [-10.62, -9.049, -5.309], [-6.372, -9.049, -5.309], [-6.372, -3.048, -5.309], [-2.124, -3.048, -5.309], [-8.496, -5.954, -3.186], [-10.62, -10.502, -3.186], [-4.248, -5.954, -3.186], [-6.372, -10.502, -3.186], [-8.496, -11.955, -3.186], [-6.372, -4.501, -3.186], [-4.248, -11.955, -3.186], [-2.124, -4.501, -3.186], [-8.496, -7.501, -1.062], [-4.248, -7.501, -1.062], [-4.248, -1.5, -1.062], [-8.496, -1.5, -1.062], [-10.62, -9.049, -1.062], [-6.372, -9.049, -1.062], [-6.372, -3.048, -1.062], [-2.124, -3.048, -1.062], [-8.496, -5.954, 1.062], [-10.62, -10.502, 1.062], [-4.248, -5.954, 1.062], [-6.372, -10.502, 1.062], [-8.496, -11.955, 1.062], [-6.372, -4.501, 1.062], [-4.248, -11.955, 1.062], [-2.124, -4.501, 1.062], [-8.496, -7.501, 3.186], [-4.248, -7.501, 3.186], [-4.248, -1.5, 3.186], [-8.496, -1.5, 3.186], [-10.62, -9.049, 3.186], [-6.372, -9.049, 3.186], [-6.372, -3.048, 3.186], [-2.124, -3.048, 3.186], [-8.496, -5.954, 5.309], [-10.62, -10.502, 5.309], [-4.248, -5.954, 5.309], [-6.372, -10.502, 5.309], [-8.496, -11.955, 5.309], [-6.372, -4.501, 5.309], [-4.248, -11.955, 5.309], [-2.124, -4.501, 5.309], [-10.597, -9.011, 7.349], [-2.114, -2.994, 7.359], [-4.272, -7.542, 7.4], [-6.392, -3.017, 7.419], [-6.378, -9.101, 7.466], [-8.464, -7.49, 7.473], [-4.244, -1.482, 7.476], [-8.502, -1.454, 7.503], [-10.591, -10.524, 9.377], [-2.185, -4.566, 9.382], [-4.325, -5.928, 9.438], [-8.519, -5.933, 9.599], [-6.407, -4.46, 9.59], [-8.48, -11.947, 9.622], [-4.235, -11.918, 9.682], [-6.357, -10.481, 9.701], [-10.62, -9.037, 11.436], [-2.23, -3.175, 11.463], [-4.175, -7.393, 11.583], [-6.323, -2.915, 11.651], [-6.329, -8.844, 11.708], [-8.537, -7.498, 11.753], [-8.631, -1.668, 11.765], [-4.197, -1.399, 11.846], [-11.378, -11.014, 12.782], [-1.801, -4.664, 13.556], [-3.879, -6.028, 13.803], [-9.36, -11.96, 13.996], [-5.502, -3.939, 14.17], [-8.689, -6.764, 14.309], [-0.874, -1.841, 14.34], [-5.747, -8.907, 14.401], [-3.822, -10.088, 14.52], [-7.373, -4.638, 15.045], [-2.015, -4.159, 15.76], [-4.609, -2.598, 15.78], [-8.429, -10.194, 15.806], [-11.024, -8.663, 15.815], [-5.208, -7.198, 15.85], [-5.743, -11.678, 15.876], [-7.281, -1.132, 15.876], [-8.348, -3.306, 16.798], [-5.714, -4.872, 16.802], [-6.274, -9.409, 16.817], [-3.065, -6.379, 16.808], [-2.512, -1.879, 16.823], [-5.184, -0.381, 16.851], [-8.938, -7.958, 16.858], [-12.115, -10.881, 16.899], [-9.343, -5.541, 17.612], [-6.837, -6.976, 17.703], [-3.579, -4.019, 17.725], [-6.218, -2.499, 17.764], [-4.126, -8.51, 17.77], [-7.315, -11.511, 17.78], [-9.964, -10.018, 17.784], [-0.394, -0.995, 17.804], [-7.319, -4.65, 18.736], [-4.662, -6.16, 18.746], [-1.466, -3.172, 18.751], [-4.113, -1.664, 18.775], [-10.505, -7.639, 18.772], [-5.202, -10.647, 18.804], [-6.766, -0.161, 18.807], [-7.847, -9.158, 18.8], [-7.832, -2.303, 19.804], [-8.893, -11.302, 19.818], [-8.368, -6.797, 19.794], [-5.176, -3.805, 19.775], [-1.992, -0.802, 19.81], [-11.553, -9.794, 19.821], [-5.718, -8.293, 19.78], [-2.513, -5.299, 19.771], [-8.879, -4.449, 20.787], [-5.694, -1.447, 20.8], [-9.417, -8.936, 20.804], [-6.232, -5.94, 20.788], [-3.036, -2.95, 20.788], [-12.597, -11.943, 20.809], [-6.759, -10.438, 20.81], [-3.571, -7.437, 20.789], [-9.948, -6.561, 21.796], [-6.766, -3.571, 21.793], [-10.484, -11.063, 21.809], [-7.302, -8.059, 21.798], [-4.106, -5.071, 21.782], [-0.92, -2.068, 21.8], [-3.58, -0.567, 21.799], [-4.639, -9.557, 21.806], [-7.287, -1.204, 22.815], [-8.353, -10.205, 22.803], [-7.819, -5.706, 22.812], [-4.638, -2.714, 22.783], [-5.692, -11.702, 22.799], [-10.996, -8.698, 22.824], [-5.164, -7.209, 22.781], [-1.972, -4.208, 22.8]]}, "structure_relaxed_in_r2scan": {"lattice_angstrom": [[-8.496, 0.0, 0.0], [-4.248, -12.002, 0.0], [3.765, 2.058, 40.437]], "species": ["Si", "Si", "Si", "Si", "Si", "Si", "Si", "Si", "Si", "Si", "Si", "Si", "Si", "Si", "Si", "Si", "W", "W", "W", "W", "W", "W", "W", "W", "Si", "Si", "Si", "Si", "Si", "Si", "Si", "Si", "P", "P", "P", "P", "In", "In", "In", "In", "As", "In", "As", "In", "In", "As", "As", "In", "P", "In", "P", "In", "P", "In", "P", "In", "As", "As", "As", "As", "In", "In", "In", "In", "In", "P", "In", "P", "In", "P", "In", "P", "As", "As", "As", "As", "In", "In", "In", "In", "In", "P", "In", "P", "In", "P", "In", "P", "As", "As", "As", "As", "In", "In", "In", "In", "In", "P", "In", "P", "In", "P", "In", "P", "In", "In", "As", "In", "In", "As", "As", "As", "P", "P", "In", "In", "P", "In", "In", "P", "In", "In", "As", "In", "In", "As", "As", "As", "P", "P", "In", "In", "P", "In", "In", "P", "Si", "P", "Si", "Si", "Si", "Si", "Si", "Si", "Si", "W", "W", "W", "W", "W", "W", "W", "W", "Si", "Si", "Si", "Si", "Si", "Si", "Si", "Si", "Si", "Si", "Si", "Si", "Si", "Si", "Si", "Si", "W", "W", "W", "W", "W", "W", "W", "W", "Si", "Si", "Si", "Si", "Si", "Si", "Si", "Si", "Si", "Si", "Si", "Si", "Si", "Si", "Si", "Si", "W", "W", "W", "W", "W", "W", "W", "W"], "cartesian_positions_angstrom": [[-6.268, -3.913, -16.59], [-8.938, -2.411, -16.568], [-6.793, -8.421, -16.577], [-9.977, -11.399, -16.586], [-9.45, -6.92, -16.577], [-3.605, -5.424, -16.563], [-3.082, -0.912, -16.546], [-4.141, -9.907, -16.558], [-7.333, -6.077, -15.568], [-6.816, -1.556, -15.568], [-7.848, -10.551, -15.546], [-4.149, -3.056, -15.537], [-10.0, -4.568, -15.518], [-10.524, -9.062, -15.526], [-4.705, -7.54, -15.516], [-0.958, -0.061, -15.502], [-8.4, -8.222, -14.68], [-7.869, -3.716, -14.682], [-5.237, -5.197, -14.621], [-4.707, -0.674, -14.622], [-11.558, -11.213, -14.675], [-2.542, -6.702, -14.589], [-2.018, -2.212, -14.564], [-5.713, -9.702, -14.541], [-5.808, -2.903, -13.656], [-8.849, -5.98, -13.641], [-8.342, -1.448, -13.651], [-3.146, -4.435, -13.622], [-6.846, -11.901, -13.589], [-9.403, -10.34, -13.564], [-3.546, -8.951, -13.559], [-6.357, -7.471, -13.556], [-5.574, -5.978, -12.211], [-2.42, -3.095, -12.082], [-6.096, -10.461, -12.078], [-10.868, -10.07, -11.83], [-4.386, -1.375, -11.925], [-7.592, -4.47, -11.731], [-3.137, -6.725, -11.796], [-12.575, -11.952, -11.561], [-8.464, -7.247, -9.937], [-6.409, -8.911, -9.814], [-4.044, -7.643, -9.477], [-2.17, -2.881, -9.42], [-6.6, -3.146, -9.445], [-8.53, -1.361, -9.38], [-4.455, -1.568, -9.364], [-10.324, -9.018, -9.406], [-6.398, -10.353, -7.549], [-8.462, -6.102, -7.544], [-2.058, -4.538, -7.457], [-4.207, -5.951, -7.456], [-10.576, -10.52, -7.376], [-8.446, -11.879, -7.364], [-6.385, -4.587, -7.36], [-4.299, -11.807, -7.332], [-8.496, -7.501, -5.309], [-4.248, -7.501, -5.309], [-4.248, -1.5, -5.309], [-8.496, -1.5, -5.309], [-10.62, -9.049, -5.309], [-6.372, -9.049, -5.309], [-6.372, -3.048, -5.309], [-2.124, -3.048, -5.309], [-8.496, -5.954, -3.186], [-10.62, -10.502, -3.186], [-4.248, -5.954, -3.186], [-6.372, -10.502, -3.186], [-8.496, -11.955, -3.186], [-6.372, -4.501, -3.186], [-4.248, -11.955, -3.186], [-2.124, -4.501, -3.186], [-8.496, -7.501, -1.062], [-4.248, -7.501, -1.062], [-4.248, -1.5, -1.062], [-8.496, -1.5, -1.062], [-10.62, -9.049, -1.062], [-6.372, -9.049, -1.062], [-6.372, -3.048, -1.062], [-2.124, -3.048, -1.062], [-8.496, -5.954, 1.062], [-10.62, -10.502, 1.062], [-4.248, -5.954, 1.062], [-6.372, -10.502, 1.062], [-8.496, -11.955, 1.062], [-6.372, -4.501, 1.062], [-4.248, -11.955, 1.062], [-2.124, -4.501, 1.062], [-8.496, -7.501, 3.186], [-4.248, -7.501, 3.186], [-4.248, -1.5, 3.186], [-8.496, -1.5, 3.186], [-10.62, -9.049, 3.186], [-6.372, -9.049, 3.186], [-6.372, -3.048, 3.186], [-2.124, -3.048, 3.186], [-8.496, -5.954, 5.309], [-10.62, -10.502, 5.309], [-4.248, -5.954, 5.309], [-6.372, -10.502, 5.309], [-8.496, -11.955, 5.309], [-6.372, -4.501, 5.309], [-4.248, -11.955, 5.309], [-2.124, -4.501, 5.309], [-10.589, -8.991, 7.345], [-2.109, -2.983, 7.363], [-4.268, -7.522, 7.41], [-6.379, -3.006, 7.423], [-6.369, -9.087, 7.47], [-8.454, -7.47, 7.465], [-4.237, -1.463, 7.478], [-8.492, -1.445, 7.491], [-10.565, -10.492, 9.372], [-2.178, -4.54, 9.384], [-4.301, -5.932, 9.486], [-8.504, -5.896, 9.594], [-6.38, -4.439, 9.586], [-8.452, -11.912, 9.629], [-4.19, -11.901, 9.678], [-6.316, -10.463, 9.684], [-10.6, -8.986, 11.428], [-2.211, -3.115, 11.45], [-4.149, -7.34, 11.657], [-6.293, -2.884, 11.645], [-6.302, -8.829, 11.71], [-8.5, -7.469, 11.704], [-8.597, -1.615, 11.742], [-4.18, -1.343, 11.87], [-11.359, -10.958, 12.776], [-1.705, -4.591, 13.517], [-3.776, -5.99, 13.934], [-9.317, -11.856, 13.97], [-5.511, -3.948, 14.162], [-8.683, -6.818, 14.258], [-0.867, -1.877, 14.327], [-5.775, -8.867, 14.396], [-3.809, -9.992, 14.492], [-7.352, -4.736, 15.071], [-2.009, -4.192, 15.739], [-4.633, -2.601, 15.752], [-8.396, -10.203, 15.791], [-11.029, -8.629, 15.778], [-5.232, -7.214, 15.875], [-5.743, -11.685, 15.9], [-7.271, -1.154, 15.909], [-8.352, -3.323, 16.809], [-5.736, -4.898, 16.83], [-6.288, -9.423, 16.842], [-3.088, -6.387, 16.826], [-2.537, -1.899, 16.811], [-5.182, -0.416, 16.857], [-8.946, -7.966, 16.833], [-12.134, -10.907, 16.908], [-9.344, -5.588, 17.604], [-6.863, -7.014, 17.706], [-3.598, -4.043, 17.719], [-6.222, -2.544, 17.763], [-4.128, -8.553, 17.748], [-7.341, -11.542, 17.785], [-9.992, -10.047, 17.737], [-0.416, -1.033, 17.793], [-7.336, -4.685, 18.763], [-4.678, -6.207, 18.773], [-1.476, -3.2, 18.764], [-4.128, -1.692, 18.797], [-10.518, -7.678, 18.787], [-5.214, -10.681, 18.825], [-6.786, -0.187, 18.817], [-7.88, -9.183, 18.809], [-7.837, -2.336, 19.826], [-8.904, -11.329, 19.84], [-8.381, -6.82, 19.821], [-5.188, -3.83, 19.8], [-2.004, -0.828, 19.832], [-11.561, -9.826, 19.841], [-5.731, -8.324, 19.802], [-2.528, -5.325, 19.787], [-8.894, -4.463, 20.816], [-5.708, -1.462, 20.835], [-9.428, -8.961, 20.828], [-6.243, -5.956, 20.823], [-3.054, -2.966, 20.821], [-12.61, -11.963, 20.839], [-6.774, -10.457, 20.843], [-3.586, -7.462, 20.819], [-9.962, -6.581, 21.82], [-6.777, -3.585, 21.827], [-10.497, -11.082, 21.836], [-7.313, -8.078, 21.819], [-4.112, -5.089, 21.808], [-0.929, -2.088, 21.822], [-3.594, -0.584, 21.832], [-4.651, -9.581, 21.824], [-7.298, -1.216, 22.853], [-8.366, -10.214, 22.841], [-7.829, -5.72, 22.843], [-4.643, -2.72, 22.824], [-5.7, -11.717, 22.835], [-11.007, -8.716, 22.854], [-5.169, -7.22, 22.809], [-1.977, -4.222, 22.832]]}}], "notes_on_the_results": {"notes": ["in cell 2 the two interfaces together are rich in the semiconductor's anions, as the search could choose among a face's endings and add atoms; a real contact with fewer to draw on could have another barrier", "at electron barriers under 0.10 eV the Fermi level is inside r²SCAN's own conduction band, whose electrons may hold the barrier up", "the search could add or remove atoms at the chemical potentials given, as if from a reservoir, and the interface energy includes what that gained; had the two crystals been their only source, with pure elements left over or the alloy's proportions shifted, the same cells would give 2.08 J/m², or less if those elements reacted in turn"]}, "run_times": ["structure search with the learned potential PET-MAD, 8 runs (99 to 201 atoms): 616 to 1,047 s each on 16 vCPUs (AMD EPYC, Intel Xeon).", "r²SCAN relaxation in our DFT code, 4 runs (99 to 201 atoms): 129 to 546 s each on 16 vCPUs (AMD EPYC).", "r²SCAN single point in our DFT code (174 atoms): 758 s on 16 vCPUs (AMD EPYC).", "r²SCAN single point in our DFT code (99 atoms): 82 s on 16 vCPUs (AMD EPYC).", "r²SCAN single point in our DFT code, 2 runs (200 to 201 atoms): 117 to 229 s each on 60 vCPUs (Intel Xeon)."]}